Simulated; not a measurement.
{"material": "a (110) superlattice of rutile TiO₂ and SnO₂, with 2 and 1 planes of cations in turn, stress-free", "wanted": "its energy against competing phases", "series": ["a (110) superlattice of rutile TiO₂ and SnO₂, stress-free: the number of planes of each changes", "a (110) superlattice of rutile TiO₂ and another oxide, with 2 and 1 planes of cations in turn, stress-free: that oxide changes", "a (hkl) superlattice of rutile TiO₂ and SnO₂, with 2 and 1 planes of cations in turn, stress-free: the layers' plane changes"], "method": "Plane-wave PAW DFT in VASP 6.6.1 (a patched build, r10), at 0 K and without spin, in a neutral periodic cell, Ti₈Sn₄O₂₄. It has a cutoff of 600 eV, mostly the GW potentials, a correction for Pulay stress, and 12 k-points, moved a quarter of a step off Γ. The learned potential PET-MAD searched for distortions from 34 shaken starts, and PBEsol relaxed its lowest 3 minima and went on from the lowest. Each functional relaxed the atoms and the lattice itself, and went on downhill wherever a vibration at Γ was unstable, alone or with a strain, whose stiffness was taken from the learned potential. So only distortions with this cell's period were tried. Each other phase has its own search and relaxations, in a cell and on a k-mesh of its own. HSE06's energies are for the r²SCAN+rVV10 structures, as PBEsol's on a fine k-mesh plus the hybrid's change from it on a coarse one.", "definitions": "A formula unit is that of the undoped host, TiO₂, with its share of any added or missing atoms. Energies have no zero-point or thermal part, and no surfaces. A cell's framework is the bonds of the cations on Ti's sites, up to 1.3 times each one's mean length. The cell counts as its phase while it keeps most of the ideal framework's bonds, gains few others, and keeps roughly its shape, so it may be tilted, distorted, or rebuilt around a dopant. Coordinations are Hoppe's effective ones. Other compounds of these elements, which weren't tried, may lie lower.", "known_errors": ["Against measurements, where the first method is judged by marks that were set beforehand.", "The enthalpy from undoped rutile to anatase, brookite and α-PbO₂-type TiO₂, in r²SCAN+rVV10, PBEsol, the LDA and HSE06: 3 changes are off by 169%, 287%, 240% and 305% of their mean size (mark 50%); the sign is right in 0, 0, 0 and 0 of 3 (mark 100%). That misses.", "No superlattice has a check against measurements.", "No energy of splitting has a check against measurements.", "In four cases, finer k-meshes moved these energies by up to 1.5 meV per formula unit (6% of that difference), and HSE06's by up to 4 meV (1% of that one).", "The learned potential slightly favours polar forms. Of the first 135 cells that were searched again from another seed, two ended lower, by 1 and 4 meV per formula unit. "], "a_formula_unit_could_split_into": {"rutile TiO₂": 0.667, "rutile SnO₂": 0.333}, "its energy over the compounds into which it could split, in meV per formula unit": {"r²SCAN+rVV10": 87.3, "PBEsol": 90.4, "LDA": 102.4, "HSE06": 83.9, "methods_agree_on_the_sign": "yes"}, "each_phase_in_r²SCAN+rVV10": {"rutile": {"space_group": "P2/m", "a_b_c_A": [4.657, 4.664, 3.039], "volume_per_formula_unit_A3": 33.0, "mean_bond_A_and_coordination": {"Ti": [1.956, 5.6], "Sn": [2.027, 6.0]}, "framework's_bonds": {"ideal": 72, "lost": 0, "new": 0}, "largest_shift_from_an_ideal_site_A": 0.19, "HSE06_gap_eV": 3.73}, "rutile TiO₂": {"space_group": "P4_2/mnm", "a_b_c_A": [4.584, 4.584, 2.951], "volume_per_formula_unit_A3": 31.0, "mean_bond_A_and_coordination": {"Ti": [1.954, 6.0]}, "framework's_bonds": {"ideal": 48, "lost": 0, "new": 0}, "largest_shift_from_an_ideal_site_A": 0.0, "HSE06_gap_eV": 3.4}, "rutile SnO₂": {"space_group": "P4_2/mnm", "a_b_c_A": [4.747, 4.747, 3.201], "volume_per_formula_unit_A3": 36.07, "mean_bond_A_and_coordination": {"Sn": [2.061, 6.0]}, "framework's_bonds": {"ideal": 48, "lost": 0, "new": 0}, "largest_shift_from_an_ideal_site_A": 0.01, "HSE06_gap_eV": 2.91}}, "run_times": ["a search with the learned potential PET-MAD, 3 runs (24 to 36 atoms): 56 to 245 s each on 16 vCPUs (AMD EPYC).", "PBEsol relaxation in VASP, 4 runs (36 atoms): 414 to 1,151 s each on 32 vCPUs (AMD EPYC).", "PBEsol forces on displaced atoms in VASP, 3 runs (36 atoms): 1,201 to 2,149 s each on 32 vCPUs (AMD EPYC, Intel Xeon).", "r²SCAN+rVV10 relaxation in VASP, 2 runs (36 atoms): 998 to 1,572 s each on 32 vCPUs (AMD EPYC).", "PBEsol permittivity and Born charges by perturbation theory in VASP, 2 runs (36 atoms): 1,799 to 2,080 s each on 32 vCPUs (AMD EPYC).", "r²SCAN+rVV10 forces on displaced atoms in VASP, 4 runs (36 atoms): 865 to 1,148 s each on 32 vCPUs (AMD EPYC, Intel Xeon).", "r²SCAN+rVV10 relaxation under constant forces in VASP (36 atoms): 1,080 s on 32 vCPUs (Intel Xeon).", "r²SCAN+rVV10 levels on a fine mesh in VASP (36 atoms): 403 s on 32 vCPUs (AMD EPYC).", "PBEsol relaxation under constant forces in VASP (36 atoms): 352 s on 32 vCPUs (AMD EPYC).", "PBEsol levels on a fine mesh in VASP, 2 runs (36 atoms): 140 to 298 s each on 32 vCPUs (AMD EPYC, Intel Xeon).", "LDA relaxation in VASP (36 atoms): 523 s on 32 vCPUs (AMD EPYC).", "LDA forces on displaced atoms in VASP (36 atoms): 915 s on 32 vCPUs (Intel Xeon).", "LDA permittivity and Born charges by perturbation theory in VASP (36 atoms): 2,646 s on 32 vCPUs (Intel Xeon).", "LDA relaxation under constant forces in VASP (36 atoms): 438 s on 32 vCPUs (AMD EPYC).", "LDA levels on a fine mesh in VASP (36 atoms): 210 s on 32 vCPUs (AMD EPYC).", "HSE06 single point in VASP, 3 runs (24 to 36 atoms): 648 to 667 s each on 32 vCPUs (AMD EPYC, Intel Xeon).", "dielectric-dependent hybrid single point in VASP (36 atoms): 818 s on 32 vCPUs (AMD EPYC).", "PBEsol relaxation in VASP, 6 runs (24 atoms): 154 to 585 s each on 16 vCPUs (AMD EPYC, Intel Xeon).", "PBEsol forces on displaced atoms in VASP, 9 runs (24 atoms): 512 to 931 s each on 16 vCPUs (AMD EPYC, Intel Xeon).", "r²SCAN+rVV10 relaxation in VASP, 3 runs (24 atoms): 811 to 1,492 s each on 16 vCPUs (AMD EPYC).", "PBEsol permittivity and Born charges by perturbation theory in VASP, 2 runs (24 atoms): 1,226 to 1,533 s each on 16 vCPUs (AMD EPYC).", "r²SCAN+rVV10 forces on displaced atoms in VASP, 4 runs (24 atoms): 730 to 854 s each on 16 vCPUs (Intel Xeon).", "LDA relaxation in VASP, 2 runs (24 atoms): 320 to 877 s each on 16 vCPUs (AMD EPYC).", "LDA forces on displaced atoms in VASP, 2 runs (24 atoms): 286 to 532 s each on 16 vCPUs (AMD EPYC, Intel Xeon).", "PBEsol levels on a fine mesh in VASP, 2 runs (24 atoms): 229 to 295 s each on 16 vCPUs (AMD EPYC, Intel Xeon)."]}